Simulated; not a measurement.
{"formula": "Sc8CAs3Se3", "space_group": "R-3m", "property": "orbital make-up of the electronic states", "method": {"name": "r²SCAN, with Löwdin's projections of the states", "program": "our DFT code", "known_error": "In our tests on 61 crystals, our DFT code and VASP agreed within 0.05 eV on a centre and 1 point on a share nine times in ten, but another choice of orbitals often changes a share by 10 to 60% of itself, and typically moves a centre by 0.1 eV, or by 0.3 for an early metal's d and 0.7 for a metal's p."}, "notes": ["Our DFT code projects the states on free atoms' orbitals, made orthogonal by Löwdin's method, and our own script averages over energy, so counts and shares are approximate.", "A shell's centre is the mean energy of the middle 80% of its filled states, over all its element's atoms, and its marks are the means around their 10% and 90% points. Its count includes its share of the bonds, so a formally empty shell has one too.", "Energies are from the Fermi level, and states are counted down to −17 eV. A shell may have gaps between its marks, so its centre is a mean and needn't be a level. Weight in a distant band can pull a mark far out, and the centre too.", "Densities of states are of both spins, and are converged to about 5%, except beside narrow peaks and in dips. Those at the Fermi level are averaged over about 0.1 eV, so beside a steep edge they take in its tail.", "The rest of the states lies in shells that aren't named, such as most elements' outer s, or in no orbital, as between the atoms. Most metals' empty p shells aren't projected on, so their neighbours' counts and shares take in part of that weight.", "The d shell of Sc is wide enough to take in part of the neighbours' states, so its weight in the filled states and at the Fermi level can be too high.", "These states are calculated without spin–orbit coupling, which would split Se 4p."], "values": {"filled_shells": {"Sc 3d": {"electrons_per_atom": 1.9, "centre_eV": -2.81, "lower_mark_eV": null, "upper_mark_eV": -0.2}, "C 2p": {"electrons_per_atom": 3.5, "centre_eV": -2.78, "lower_mark_eV": -4.0, "upper_mark_eV": -2.5}, "As 4s": {"electrons_per_atom": 1.6, "centre_eV": -11.48, "lower_mark_eV": -11.9, "upper_mark_eV": -10.7}, "As 4p": {"electrons_per_atom": 4.1, "centre_eV": -3.29, "lower_mark_eV": -5.0, "upper_mark_eV": -2.2}, "Se 4p": {"electrons_per_atom": 4.8, "centre_eV": -4.81, "lower_mark_eV": -5.9, "upper_mark_eV": -3.2}}, "states_at_the_fermi_level_per_eV_per_atom": 0.66, "mean_states_per_eV_per_atom_in_ranges_from_the_fermi_level": {"−1.5 to 0 eV": 0.22, "−0.3 to 0 eV": 0.67, "0 to 0.3 eV": 0.55, "0 to 1.5 eV": 0.66}, "shares_at_the_fermi_level_percent": {"Sc 3d": 86, "As 4p": 2, "Se 4p": 2, "the rest": 9}, "states_at_the_fermi_level_per_eV_per_atom_of_its_element": {"Sc 3d": 1.07, "C 2p": 0.025, "As 4s": 0.003, "As 4p": 0.076, "Se 4p": 0.069}}, "structure": {"cell": {"a": 7.631, "c": 18.642}, "sites": [["Sc", "6c", 0, 0, 0.2445], ["Sc", "18h", 0.1423, 0.8577, 0.0738], ["C", "3a", 0, 0, 0], ["As", "9d", 0.5, 0, 0.5], ["Se", "9e", 0.5, 0, 0]], "relaxed_in": "r²SCAN", "starting_structure": "a calculated one from the Alexandria database"}, "ground_state": {"method": "r²SCAN", "program": "our DFT code", "energy_above_hull_meV_per_atom": 59, "magnetic_order": "none"}, "notes_on_the_results": {"notes": ["Part of Sc 3d lies far down, among the s bands, which pull its lower mark down to −7.8 eV, so that isn't given as a value.", "Within 1.5 eV of the Fermi level the density of states, per eV and atom and averaged over about 0.1 eV, is highest (1.03) at +1.25 eV. Unaveraged, it is under 0.002, as in a gap or a very light band, from about −1.62 to −1.07 eV."]}, "run_times": {"this_property": ["Our DFT code, r²SCAN single point with density of states (15 atoms, 6×6×6 k-mesh, 11×11×11 k-mesh for the density of states): 49 s on 16 vCPUs (Intel Xeon)."]}}